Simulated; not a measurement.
{"formula": "InAlSb2", "space_group": "R3m", "property": "surface energy and band edges", "of": {"face": "(0 0 0 1)", "terminations": ["Sb, with Al at 0.81 Å beneath it as cut", "In, with Sb at 1.03 Å beneath it as cut"]}, "method": {"name": "r²SCAN+rVV10 on a slab", "program": "dft"}, "notes": ["The cut breaks 5.8 In–Sb (2.82 Å) bonds per nm², for the two new faces together.", "The slab's two sides differ, so its energy and stress are their means, and any pair of numbers is in the order of the terminations.", "The slab is bare and stoichiometric. A learned potential (PET-OMat) chose its cut.", "The values leave out spin–orbit coupling.", "The remaining notes are on the crystal's structure and ground state.", "Without spin–orbit coupling, a narrow gap in r²SCAN+rVV10 of a compound of Sb, Te, Hg or Tl can be too wide as well as too narrow.", "With spin–orbit coupling a gap in r²SCAN+rVV10 is usually too narrow, so it needn't be nearer the real one than the gap without."], "caution": "Some of these results are doubtful; see the notes after them.", "values": {"mean_surface_energy_J_per_m2": null, "ionisation_energy_eV": null, "electron_affinity_eV": null}, "structure": {"cell": {"a": 4.48, "c": 21.959}, "sites": [["In", "3a", 0, 0, 0], ["Al", "3a", 0, 0, 0.4989], ["Sb", "3a", 0, 0, 0.1285], ["Sb", "3a", 0, 0, 0.6199]], "relaxed_in": "r²SCAN+rVV10", "starting_structure": "a calculated one from the Alexandria database", "slab": {"atoms": 24, "thickness_A": 22.0, "surface_cell": {"a": 4.48, "b": 7.76, "gamma": 90.0}}}, "ground_state": {"method": "r²SCAN+rVV10", "program": "dft", "energy_above_hull_meV_per_atom": 15, "magnetic_order": "none"}, "notes_on_the_results": {"notes": ["As cut, the slab has an electric field inside, from a polar cut or from charge that passes between its sides, and it wasn't relaxed. Another termination of this face needn't have one. Such a field tilts a slab's levels, and makes its energy depend on its thickness. So its figures are unreliable, and none is given as a value.", "The remaining notes are on the crystal's structure and ground state.", "The crystal lies 15 meV per atom above another structure of this formula, one from Alexandria in space group I-42d."], "on_the_method": {"known_error": "None applies, since it gives no value."}}, "run_times": {"this_property": ["The learned potential PET-OMat, first guess at the structure, which DFT may not use (4 atoms): 5 s on 4 vCPUs (AMD EPYC).", "The learned potential PET-OMat, screening and relaxations of candidate slabs, 5 runs (at most 128 atoms): from 26 s (1 face) to 2.4 min (12 faces) on 16 vCPUs, summing to 5.2 min.", "r²SCAN+rVV10 relaxation in a fixed cell, 4 runs (cell with vacuum): from 35 s (28 atoms, 9 k-points, 4 steps) to 59 s (40 atoms, 10 k-points, 6 steps) on 16 vCPUs (AMD EPYC), summing to 3.0 min.", "r²SCAN+rVV10 single point, 20 runs: from 18 s (28 atoms, 8 k-points, cell with vacuum) to 3.5 min (48 atoms, 49 k-points, cell with vacuum) on 16 vCPUs (AMD EPYC), summing to 19 min.", "r²SCAN+rVV10 single point, 7 runs: from 13 s (4 atoms, 256 k-points) to 75 s (4 atoms, 1,547 k-points) on 4 vCPUs (AMD EPYC), summing to 3.3 min.", "r²SCAN+rVV10 single point with band energies, 2 runs (40 atoms, cell with vacuum): 82 s (16 k-points, bands at 20 k-points) and 83 s (21 k-points, bands at 21 k-points) on 16 vCPUs (AMD EPYC).", "r²SCAN+rVV10 single point with band energies, 2 runs (4 atoms, bands at 1 k-point): 7 s (108 k-points) and 9 s (196 k-points) on 4 vCPUs (AMD EPYC).", "HSE06 single point (4 atoms, 108 k-points): 9 s on 16 vCPUs (AMD EPYC).", "HSE06 single point, 2 runs (28 atoms, cell with vacuum): 11 min (9 k-points) and 14 min (8 k-points) on 16 vCPUs (AMD EPYC).", "Together these used 15 vCPU-hours.", "These runs were for 7 cuts of its faces together."]}}